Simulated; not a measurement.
{"material": "amorphous Hf₈₁Ba₁₉ oxide", "nominal_atomic_percent": {"Ba": 6.76, "Hf": 28.83, "O": 64.41}, "how_its_cells_were_made": "The learned potential PET-MAD-S 1.6 cooled 6 melts of about 101 atoms (starting temperature 4100 to 4500 K) at 90 to 99 K/ps, with its pressure corrected to DFT's, to 45% of their starting temperature, and then to 300 K in a few ps. VASP, in r²SCAN+rVV10 without spin, then relaxed each glass's atoms and volume at 0 K. Springs kept the hot anions from pairing. So fast a quench leaves more disorder than a real glass has, and the composition may really crystallise or unmix.", "cells": 6, "density": {"method": "The volume that VASP's r²SCAN+rVV10 gave after the learned potential's quench.", "known_error": "It was 4% from the measured density (root mean square) in 45 oxide glasses and dense films.", "g_per_cm3": 8.37}, "thermal_conductivity": {"method": "Calculated by the harmonic theory of Allen and Feldman, in r²SCAN+rVV10 without spin, by our plane-wave PAW DFT code. That relaxed each cell's atoms again at its volume, to 0.003 eV/Å, and found its force constants by perturbation theory, at 500 eV and Γ. They were interpolated to 4×4×4 wavevectors, with the long-ranged forces of the Born charges. A mode's diffusivity sums its couplings to the others by the heat flux, and we gave that sum's delta function a Gaussian's standard deviation of 0.99 to 1.1 meV, which is four spacings of the lower half of the modes. The modes have Bose–Einstein statistics, and the structure is frozen at every temperature. Anharmonicity, the long free paths of sound waves, any electrons' heat and a film's interfaces are left out.", "known_error": "It usually reads low, and it failed its check on films. For about 55 bulk oxide glasses at room temperature, it gave a median 0.8 of the measured value, and 0.65 to 1.1 for eight in ten. About a quarter of those were measured as diffusivities, which we multiplied by our own heat capacities. For 19 oxide and nitride films the median was 0.8 too, but that range was 0.5 to 1.6, and it predicted the changes between one laboratory's films no better than assuming none. In–Zn and In–Ga–Zn oxides read 0.45 to 0.75, and no oxide of Hf or Zr could be checked. Other temperatures are nearly unchecked, and the cold values can be much lower still, as Si₃N₄'s was at 100 K.", "numerical_tests": "In tests on three to fourteen oxide cells each, other k-points, a higher cutoff or HSE06 moved the value at 300 K by under 2%. Twice the atoms moved Al₂O₃'s by 2%, and SiO₂'s by −1 ± 8%. VASP's force constants, with our own sum, agreed within 3% in two cells.", "at_300_k_w_per_m_k": 0.68, "its_standard_error_over_the_cells": 0.008, "by_cell_at_300_k_w_per_m_k": {"1": 0.694, "2": 0.686, "3": 0.652, "4": 0.706, "5": 0.679, "6": 0.66}, "thermal_diffusivity_at_300_k_mm2_per_s": 0.297, "by_temperature_w_per_m_k": {"100 K": 0.352, "150 K": 0.473, "200 K": 0.565, "250 K": 0.632, "300 K": 0.68, "400 K": 0.739, "500 K": 0.772, "600 K": 0.791}}, "minimum_thermal_conductivity": {"method": "Cahill and Pohl's formula, for comparison, with the speeds of sound from Voigt's averages of VASP's r²SCAN+rVV10 elastic constants. For those a learned potential proposed how the ions follow a strain.", "known_error": "For about 75 oxides and nitrides, the value at 300 K was a median 1.0 times the measured one, and 0.7 to 1.6 for eight in ten. Such cells' Young's moduli average about a fifth under the measured ones, so the speeds are probably a tenth low.", "longitudinal_and_transverse_speeds_km_per_s": [4.33, 2.25], "at_300_k_w_per_m_k": 0.78, "at_high_temperature_w_per_m_k": 0.84}, "thermodynamics": {"method": "Our harmonic sums over the same r²SCAN+rVV10 modes of our DFT code, at constant volume.", "known_error": "They weren't checked against measurements. They leave out anharmonicity, expansion, the glass transition and the configurational entropy.", "heat_capacity_j_per_g_k": {"100 K": 0.125, "150 K": 0.179, "200 K": 0.22, "250 K": 0.251, "300 K": 0.273, "400 K": 0.301, "500 K": 0.317, "600 K": 0.327}, "vibrational_entropy_at_300_k_j_per_k_and_mole_of_atoms": 22.3, "zero_point_energy_mev_per_atom": 63.1}, "vibrations": {"method": "Our sums over the same harmonic r²SCAN+rVV10 modes and Allen–Feldman diffusivities of our DFT code, with the cells pooled. A participation ratio is 1 where all atoms share a mode's energy equally.", "known_error": "They weren't checked against measurements. In four cells of various glasses, VASP's wavenumbers agreed within about 5 cm⁻¹ (root mean square). So small a cell describes the lowest band poorly, and overstates a localised mode's participation ratio.", "columns": ["per cent of the modes", "their mean diffusivity in mm²/s", "per cent of the conductivity at 300 K", "their mean participation ratio at Γ", "per cent of the infrared intensity at Γ, by the Born charges of every cell"], "by_wavenumber_per_cm": {"0 to 50": [3.0, 0.591, 7.6, 0.14, 0.2], "50 to 100": [10.7, 0.389, 17.8, 0.23, 0.9], "100 to 150": [11.1, 0.336, 15.7, 0.27, 1.8], "150 to 200": [9.2, 0.265, 9.9, 0.32, 2.9], "200 to 250": [8.0, 0.207, 6.5, 0.33, 5.3], "250 to 300": [6.2, 0.223, 5.2, 0.29, 11.3], "300 to 350": [6.2, 0.261, 5.7, 0.29, 16.5], "350 to 400": [6.8, 0.286, 6.5, 0.31, 15.3], "400 to 450": [6.9, 0.29, 6.2, 0.3, 11.4], "450 to 500": [6.6, 0.282, 5.3, 0.28, 10.6], "500 to 550": [6.5, 0.285, 4.8, 0.28, 8.4], "550 to 600": [5.8, 0.267, 3.7, 0.26, 6.9], "600 to 650": [3.5, 0.241, 1.8, 0.24, 3.3], "650 to 700": [3.1, 0.288, 1.7, 0.23, 1.7], "700 to 750": [3.3, 0.201, 1.1, 0.2, 1.5], "750 to 800": [2.4, 0.113, 0.4, 0.12, 1.3], "800 to 850": [0.8, 0.038, 0.0, 0.07, 0.5], "850 to 900": [0.1, 0.03, 0.0, 0.03, 0.1]}}, "dielectric_response": {"method": "Perturbation theory in r²SCAN+rVV10 by our DFT code, on a shifted 2×2×2 mesh, with the ions' part from the harmonic modes at Γ. One soft mode can dominate that part in a cell, so these are medians over every cell.", "known_error": "These weren't themselves checked against measurements. In 356 oxide cells both constants were a median 2% above those of a method in VASP, whose static constant erred by about 25% against measured oxides. That one was 1.6 to 1.8 times too high for five of nine films with much La or Zr, and only 0.4 to 0.6 of the four highest measured constants, those of Nb₂O₅, SrTa₂O₆, LaLuO₃ and a bismuth borate.", "electronic_dielectric_constant": 4.04, "static_dielectric_constant": 17.5, "mean_born_charges_e": {"Ba": 2.84, "Hf": 4.8, "O": -2.45}}, "run_times": ["r²SCAN+rVV10 relaxation, perturbation theory with a field and Allen–Feldman sums in our DFT code, 6 runs (99 to 101 atoms): 776 to 1,071 s each on 16 vCPUs (AMD EPYC)."]}